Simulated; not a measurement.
{"formula": "Bi2SbAs", "space_group": "R-3m", "property": "plasma frequency and Fermi velocity", "method": {"name": "r²SCAN+rVV10", "program": "The DFT code and BoltzTraP2 26.3.1", "known_error": "In our tests on 28 metals, its plasma frequencies missed the measured ones by 13% in the median and were mostly too high, most of all in the magnets Fe and FeSn, at 1.7 and 2.6 times the measured."}, "notes": ["The sums over the Fermi surface are at 300 K, without spin–orbit coupling. The plasma frequency is Drude's, unscreened. All electrons are taken to have one mean free path λ, which isn't calculated. Correlations that make electrons heavier are left out."], "caution": "Some of these results are doubtful; see the notes after them.", "structure": {"cell": {"a": 4.344, "c": 21.266}, "sites": [["Bi", "6c", 0, 0, 0.2447], ["Sb", "3a", 0, 0, 0], ["As", "3b", 0, 0, 0.5]], "relaxed_in": "r²SCAN+rVV10", "starting_structure": "a calculated one from the Alexandria database"}, "values": {"plasma_frequency_eV": 2.41, "rms_fermi_velocity_1e5_m_per_s": 6.9, "resistivity_times_mean_free_path_1e-16_ohm_m2": 67.9, "lowest_plasma_frequency_eV": 2.3, "highest_plasma_frequency_eV": 2.46, "resistivity_times_mean_free_path_along_best_axis_1e-16_ohm_m2": 65.4, "resistivity_times_mean_free_path_along_worst_axis_1e-16_ohm_m2": 73.6}, "ground_state": {"method": "r²SCAN+rVV10", "program": "dft", "energy_above_hull_meV_per_atom": 67, "magnetic_order": "none"}, "notes_on_the_results": {"notes": ["The plasma frequency is 2.46 eV in the ab plane and 2.30 along c, with a root mean square of 2.41. On their own k-mesh, these sums have 0.14 states per eV and atom at the Fermi level.", "The resistivity times λ is 65.4 × 10⁻¹⁶ Ω m² in the ab plane and 73.6 along c, with a harmonic mean of 67.9.", "These figures aren't quite converged: between the two densest k-meshes that were used, the lowest, the middle and the highest plasma frequency differ by 0.10, 0.11 and 0.11 eV, and their root mean square by 5%.", "A check of the slopes at some points suggests that the interpolation makes the plasma frequency about 5% too low.", "The remaining notes are on the crystal's structure and ground state.", "The ground state's bands, in r²SCAN+rVV10, touch or overlap only slightly, and that functional can close a real gap."]}, "run_times": {"this_property": ["r²SCAN+rVV10 single point with band energies, 2 runs (4 atoms, 500 k-points): 14 s (bands at 88 k-points) and 17 s (bands at 213 k-points) on 4 vCPUs (Intel Xeon).", "r²SCAN+rVV10 single point with band energies, 13 runs (4 atoms, 500 k-points): from 6 s (bands at 320 k-points) to 28 s (bands at 2,868 k-points) on 16 vCPUs, summing to 3.1 min.", "BoltzTraP2, band interpolation and Boltzmann transport, 4 runs (4 atoms, 6 bands): from 14 s (88 irreducible k-points) to 27 s (1,248 irreducible k-points) on 4 vCPUs, summing to 74 s.", "BoltzTraP2, band interpolation and Boltzmann transport, 2 runs (4 atoms, 6 bands): 96 s (3,818 irreducible k-points) and 13 min (11,473 irreducible k-points) on 32 vCPUs.", "Together these used 8.7 vCPU-hours."]}}